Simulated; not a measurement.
{"formula": "ScCrO2Br2", "space_group": "Pmm2", "property": "band gap", "method": {"name": "HSE06, without phonons or spin–orbit coupling", "program": "dft", "known_error": "In our tests on 44 magnetic insulators of 3d metals, HSE06 missed the measured gap, mostly an edge of absorption, by 0.7 eV on average, and was usually too wide."}, "notes": ["The least direct gap is taken within one spin.", "HSE06's band edges were sought on its k-mesh, at points where the ground state's bands lie at or near their edges, and where its own levels pointed to a narrower gap. So a place that symmetry doesn't fix is usually taken from those bands, and is only rough.", "Excitations within a partly filled d shell can absorb light far below this gap.", "Coordinates of k are in the reciprocal axes of the conventional cell.", "The remaining notes are on the crystal's structure and ground state.", "r²SCAN+U+rVV10 can choose the wrong magnetic order, or give one to a crystal that really has none."], "caution": "The crystal's structure or ground state is in some doubt; see the notes after the results.", "structure": {"cell": {"a": 3.42, "b": 3.917, "c": 8.402}, "sites": [["Sc", "1a", 0, 0, 0], ["Cr", "1d", 0.5, 0.5, 0.2065], ["O", "1b", 0, 0.5, 0.0674], ["O", "1c", 0.5, 0, 0.1507], ["Br", "1b", 0, 0.5, 0.4215], ["Br", "1c", 0.5, 0, 0.7613]], "relaxed_in": "r²SCAN+U+rVV10 (U = 1 eV on Cr)", "starting_structure": "a calculated one from the Open Quantum Materials Database"}, "values": {"band_gap_eV": 2.95, "gap_type": "indirect", "valence_top_at": "Γ", "conduction_bottom_at": "near k = (0.25, 0.5, 0)", "least_direct_gap_eV": 3.16, "least_direct_gap_at": "near k = (0.27, 0, 0.5)", "sizes_of_the_largest_moments_within_atomic_spheres_μB": {"Cr": 2.53}}, "ground_state": {"method": "r²SCAN+U+rVV10", "program": "dft", "energy_above_hull_meV_per_atom": 58, "band_gap_eV": 1.78, "magnetic_order": "ferromagnetic", "kind_of_order_is_decided_in_this_method": false}, "notes_on_the_results": {"notes": ["Both edges belong to the majority spin.", "The remaining notes are on the crystal's structure and ground state.", "The magnetic order is undecided, since the lowest states are too close to rank with confidence.", "The gap depends on the order: in r²SCAN+U+rVV10 and on the same k-points, another state, with opposed spins and no net moment, has a gap that is 0.07 eV wider."]}, "run_times": {"this_property": ["HSE06 single point with band energies (6 atoms, 64 k-points, bands at 3 k-points, spin-polarised): 10 s on 16 vCPUs (AMD EPYC)."]}}